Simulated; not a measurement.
{"formula": "CaRhO3", "space_group": "P2_1/m", "property": "magnetic moments under pressure", "method": {"name": "r²SCAN, from cells of slightly less and more volume with the shape and atoms relaxed, at 0 K", "program": "dft", "known_error": "In our tests of r²SCAN on three strongly magnetic metals, the net moment's fall with pressure was within 12% of the measured one in two of them, but three times too small in YFe₂, and in 29 crystals whose d ln m/d ln V was 1 or more, another meta-GGA found no magnetic order in half, and typically differed by a factor of two in the rest."}, "notes": ["The remaining notes are on the crystal's structure and ground state.", "Without a U, r²SCAN can turn an insulating oxide or halide with moments into a metal.", "r²SCAN can give a metal moments that are too large, or that the real one lacks, and can choose the wrong order."], "caution": "The crystal's structure or ground state is in some doubt; see the notes after the results.", "structure": {"cell": {"a": 8.851, "b": 3.125, "c": 12.462, "beta": 104.01}, "sites": [["Ca", "2e", 0.0067, 0.25, 0.3502], ["Ca", "2e", 0.331, 0.25, 0.053], ["Ca", "2e", 0.3852, 0.25, 0.3331], ["Rh", "2e", 0.3549, 0.25, 0.8067], ["Rh", "2e", 0.7292, 0.25, 0.4562], ["Rh", "2e", 0.9993, 0.25, 0.8919], ["O", "2e", 0.1251, 0.25, 0.7853], ["O", "2e", 0.1243, 0.25, 0.18], ["O", "2e", 0.1278, 0.25, 0.5478], ["O", "2e", 0.4138, 0.25, 0.5503], ["O", "2e", 0.5799, 0.25, 0.8087], ["O", "2e", 0.6082, 0.25, 0.0857], ["O", "2e", 0.6726, 0.25, 0.294], ["O", "2e", 0.7871, 0.25, 0.6176], ["O", "2e", 0.883, 0.25, 0.0145]], "relaxed_in": "r²SCAN", "starting_structure": "a calculated one from the Materials Project"}, "values": {"log_moment_slope_with_log_volume": 0.04, "hydrostatic_bulk_modulus_GPa": 156}, "ground_state": {"method": "r²SCAN", "program": "dft", "energy_above_hull_meV_per_atom": 0, "magnetic_order": "ferromagnetic", "kind_of_order_is_decided_in_this_method": false}, "notes_on_the_results": {"notes": ["With 2% less and more volume (steps of 0.02 in ln V), and the shape and atoms relaxed, in the same magnetic order, the pressure changes by +3.26 and −2.96 GPa, which is a bulk modulus of 156 GPa. Each 1% of volume changes a by 0.43%, b by 0.22% and c by 0.33%, and the angles too.", "The integral of the spin density's size, which is 0.21 μB per atom, changes by −0.08% when squeezed and by +0.09% when stretched, so d ln m/d ln V is 0.04. The net moment doesn't change.", "The remaining notes are on the crystal's structure and ground state.", "The magnetic order is undecided, since the lowest states are too close to rank with confidence.", "The ground state leaves out spin–orbit coupling, which is strong on Rh, and can change or remove the moments, and with them the order and any gap."]}, "run_times": {"this_property": ["r²SCAN relaxation in a fixed cell, 7 runs (30 atoms, 264 k-points, spin-polarised): from 79 s (3 steps) to 2.1 min (5 steps) on 16 vCPUs (AMD EPYC), summing to 12 min."]}}